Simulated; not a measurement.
{"subject": "Segregation of Ru in place of Al to the Σ3 (112)[1-10] symmetric tilt boundary of NiAl (CsCl type)", "series": ["Guests in place of Al at the Σ3 (112)[1-10] symmetric tilt boundary of NiAl (CsCl type), in which the guest changes", "Ru in place of Al at the grain boundaries of NiAl (CsCl type), in which the boundary changes"], "method": "Plane-wave PAW r²SCAN, at a cutoff of 480 eV, with no spin–orbit coupling, zero-point energy or entropy. The periodic cell has 176 sites and one guest for every 0.80 nm² of the boundary, 9.5 Å from its images. Its size is fixed, and its second boundary, whose atoms are held, is 13.0 Å away. The learned potential PET-MAD proposed forms at the boundary from 33 starts. r²SCAN relaxed 5 of those forms, mostly the likeliest to be lowest. The perfect crystal, in a cell of 128 sites, was searched likewise. Throughout, the perfect crystal included, the guest replaces one Al atom. It may prefer another sort of site, which isn't compared here. A guest beside a vacancy wasn't tried, and a large one may lie lower there. Relaxations ran to 0.015 eV/Å, looser than the program's default, on 5 k-points with a Gaussian smearing of 0.25 eV. Each energy is a single point on 29 k-points, at a smearing of 0.15 eV, with a search for lower electronic states, extrapolated to no smearing. In those the program solves a few k-points and interpolates to the rest, which isn't its default, and the search's trials take a coarser mesh. The other cells' meshes are about as dense. The other methods are such single points on r²SCAN's lowest structures, scaled to their own volume of NiAl: PBEsol (360 eV, lengths × 0.9993) and RPBE (360 eV, lengths × 1.0186). Neighbours are an element's atoms up to 1.25 times as far as its nearest. A segregation energy is a form's energy less that of the guest's lowest form in the perfect crystal, so a negative one means that the boundary binds it. Whether the guest would dissolve or precipitate isn't tested.", "known_errors": "In our tests on 6 cases in conducting compounds, twice the area moved the lowest segregation energy by 0.03 eV on average (3% of the mean size, and at most 0.05 eV), and the change in the work of separation by 0.02 eV on average (2% of the mean size, and at most 0.03 eV). Harder searches on other potentials found a form over 0.05 eV lower, in the bulk or at the boundary, in 1 of 20 random cases, and on the faces in 1 of 20. The wider cells were of NiAl, RuAl and TiN, the searches were in those, ZrN and TaN, and neither had a silicide or an antisite.", "lab_check": "Too few measurements could be compared to pass or fail our segregation energies in conducting compounds. Against the only one, a loosely measured free energy in NiAl, r²SCAN bound the guest too strongly, by 438% of the measured size.", "clean_boundary": {"method": "r²SCAN", "crystal": "CsCl type", "sigma": 3, "disorientation_deg": 60.0, "energy_J_m2": 0.427, "excess_volume_A": 0.12, "work_of_separation_J_m2": 3.9, "roomiest_hole_radius_A": 1.81, "roomiest_hole_radius_in_the_bulk_A": 1.6, "repeat_in_coincidence_cells": 1, "found_by": "A search of 1,011 trials on interatomic potentials, ranked by the learned PET-MAD, varied the grains' slide, the boundary's number of atoms and its repeat, at the crystal's composition. r²SCAN relaxed the lowest candidates, and this is the lowest of those that ended soundly, or the simplest that ties with it."}, "doubts": ["Some of these results are doubtful; see the notes after them."], "in_the_perfect_crystal": [{"form": "in place of Al", "r²SCAN": {"site_without_the_guest": {"neighbours": "8 Ni at a mean 2.48 Å and 6 Al at a mean 2.86 Å", "Voronoi_volume_A3": 11.7}, "guest_to_neighbours_A": {"Ni": [2.56, 2.56, 2.56, 2.56, 2.56, 2.56, 2.56, 2.56], "Al": [2.78, 2.78, 2.78, 2.79, 2.79, 2.79]}, "guest_Voronoi_volume_A3": 12.3, "largest_move_of_the_host_A": 0.08, "guest_Bader_charge_e": -0.86}}], "at_the_boundary": [{"form": "in place of Al, on the plane (the tightest site)", "such_places_per_nm2": 9.96, "note": "The guest has moved to a site of the host's other element, or that element has taken its own, so this is more than one defect.", "r²SCAN": {"site_without_the_guest": {"neighbours": "8 Ni at a mean 2.48 Å and 6 Al at a mean 2.86 Å", "Voronoi_volume_A3": 11.7}, "guest_off_that_site_A": 2.5, "guest_to_neighbours_A": {"Al": [2.49, 2.51, 2.53, 2.54, 2.56, 2.56, 2.56], "Ni": [2.56, 2.88, 2.89, 2.9, 2.9, 2.9, 2.93]}, "guest_Voronoi_volume_A3": 12.6, "largest_move_of_the_host_A": 2.58, "guest_Bader_charge_e": -2.95, "segregation_energy_eV": -1.01}}, {"form": "in place of Al, 1.3 Å from the plane", "such_places_per_nm2": 9.96, "r²SCAN": {"site_without_the_guest": {"neighbours": "7 Ni at a mean 2.48 Å and 6 Al at a mean 2.82 Å", "Voronoi_volume_A3": 12.1}, "guest_to_neighbours_A": {"Al": [2.41, 2.67, 2.67, 2.8, 2.87, 2.87], "Ni": [2.54, 2.56, 2.59, 2.59, 2.63, 2.68, 2.68]}, "guest_Voronoi_volume_A3": 12.6, "largest_move_of_the_host_A": 0.21, "guest_Bader_charge_e": -1.29, "segregation_energy_eV": -0.54}}, {"form": "in place of Al, on the plane (the roomiest site)", "such_places_per_nm2": 4.98, "r²SCAN": {"site_without_the_guest": {"neighbours": "8 Ni at a mean 2.51 Å and 6 Al at a mean 2.91 Å", "Voronoi_volume_A3": 12.3}, "guest_to_neighbours_A": {"Ni": [2.52, 2.6, 2.61, 2.61, 2.61, 2.61, 2.61, 2.61], "Al": [2.74, 2.74, 2.75, 2.75, 2.94, 2.94]}, "guest_Voronoi_volume_A3": 12.7, "largest_move_of_the_host_A": 0.18, "guest_Bader_charge_e": -0.93, "segregation_energy_eV": -0.12}}, {"form": "in place of Al, 3.6 Å from the plane", "such_places_per_nm2": 9.96, "r²SCAN": {"site_without_the_guest": {"neighbours": "8 Ni at a mean 2.48 Å and 6 Al at a mean 2.86 Å", "Voronoi_volume_A3": 11.7}, "guest_to_neighbours_A": {"Ni": [2.54, 2.55, 2.56, 2.56, 2.56, 2.58, 2.6, 2.6], "Al": [2.66, 2.78, 2.78, 2.79, 2.8, 2.8]}, "guest_Voronoi_volume_A3": 12.3, "largest_move_of_the_host_A": 0.14, "guest_Bader_charge_e": -0.91, "segregation_energy_eV": -0.04}}, {"form": "in place of Al, 2.4 Å from the plane (the tightest site)", "such_places_per_nm2": 9.96, "r²SCAN": {"site_without_the_guest": {"neighbours": "8 Ni at a mean 2.48 Å and 6 Al at a mean 2.86 Å", "Voronoi_volume_A3": 11.7}, "guest_to_neighbours_A": {"Ni": [2.53, 2.53, 2.55, 2.57, 2.58, 2.6, 2.6, 2.6], "Al": [2.68, 2.68, 2.76, 2.8, 2.86, 2.86]}, "guest_Voronoi_volume_A3": 12.3, "largest_move_of_the_host_A": 0.14, "guest_Bader_charge_e": -0.92, "segregation_energy_eV": -0.04}}], "lowest_form": {"segregation_energy_eV": {"r²SCAN": -0.54, "PBEsol": -0.49, "RPBE": -0.48}, "agreement": "The methods agree on the sign. In r²SCAN, PBEsol and RPBE the boundary binds the guest. They span 0.06 eV, or 11% of the largest."}, "cohesion": {"method": "The cell is parted at a weak cut, though not the weakest, by 13 Å of vacuum, with a dipole correction, and relaxed. The change in the work of separation is the guest's energy on the faces less that in its lowest form at the boundary (Rice and Wang's measure), so a positive one strengthens it and a negative one embrittles it. This is ideal brittle parting, with no plasticity, and it matters only as far as the guest gathers there. r²SCAN relaxed 3 of the potential's forms on the faces.", "lab_check": "Too few measurements could be compared to pass or fail our changes to cohesion in conducting compounds. r²SCAN had the right sign for 0 of 2 guests that mechanical tests find to strengthen NiAl's boundaries, or for 2 of 2 with the guest left where the cut finds it. No other compound was checked.", "with_the_guest_in_its_lowest_form_on_or_just_under_either_face": {"form": "in place of Al, 0.9 Å beneath the outermost plane of a face that ends in Al and Ni, though open to the vacuum", "r²SCAN": {"site_without_the_guest": {"neighbours": "7 Ni at a mean 2.48 Å and 5 Al at a mean 2.88 Å"}, "guest_to_neighbours_A": {"Ni": [2.42, 2.42, 2.53, 2.56, 2.62, 2.65, 2.65], "Al": [2.56, 2.56, 2.94, 2.96, 2.96]}, "largest_move_of_the_host_A": 0.17, "guest_Bader_charge_e": -0.9, "change_in_work_function_eV": 0.06, "segregation_energy_eV": -0.47}, "change_in_work_of_separation_eV_per_guest": {"r²SCAN": 0.08, "PBEsol": 0.1, "RPBE": 0.1}, "at_this_coverage": {"r²SCAN": {"J_m2": 0.02, "percent_of_the_clean_work": 0.4}}, "agreement": "The methods agree on the sign. In r²SCAN, PBEsol and RPBE it raises the work of this parting, which may not be the easiest. They span 0.02 eV, or 20% of the largest."}, "with_the_guest_left_where_that_cut_finds_it": "the same form"}, "structure": {"about": "The lowest form at the boundary, relaxed in r²SCAN, in Å, from the guest outwards. The boundary is normal to z.", "cell": [[8.1, 4.96, 0.0], [-8.1, 4.96, 0.0], [0.0, 0.0, 25.951]], "atoms": "Ru 0.00 0.00 0.00; Al 0.00 -0.30 2.39; Ni 0.00 -2.54 -0.10; Ni 0.00 2.55 -0.13; Ni -2.09 0.77 -1.31; Ni 2.09 0.77 -1.31; Ni 0.00 -0.95 -2.45; Al 1.99 1.42 1.07; Al -1.99 1.42 1.08; Ni 2.13 -1.09 1.19; Ni -2.14 -1.09 1.19; Al 0.00 1.52 -2.35; Al -1.98 -1.69 -1.21; Al 1.98 -1.69 -1.21; Ni 0.00 2.19 2.33; Ni 0.00 -2.75 2.42; Al 2.04 3.22 -1.27; Al -2.04 3.23 -1.27; Al -4.06 -0.10 -0.18; Al 4.06 -0.10 -0.18; Ni 2.04 0.60 3.47; Ni -2.04 0.60 3.48; Al -2.02 -0.11 -3.61; Al 2.02 -0.11 -3.61; Al 0.00 -3.40 -2.43; Al -2.03 -3.51 1.13; Al 2.03 -3.51 1.13; Al -2.03 -1.90 3.53; Al 2.03 -1.90 3.53; Ni 0.00 4.02 -2.45; Ni -4.05 2.41 -0.14; Ni 4.05 2.41 -0.14; Al 4.07 -0.24 2.44; Al -4.07 -0.24 2.44; Ni -2.02 2.37 -3.60; Ni 2.02 2.37 -3.60; Ni 0.00 0.71 -4.74; Ni 4.04 -0.94 -2.46; Ni -4.04 -0.94 -2.46; Ni 0.00 -1.08 4.70; Ni 2.03 -2.59 -3.59; Ni -2.03 -2.59 -3.59; Al 0.00 1.41 4.67; Al 0.00 4.92 -0.19; Al -4.07 1.56 -2.45; Al 4.07 1.56 -2.45; Al -2.01 3.06 3.50; Al 2.01 3.06 3.50; Al 0.00 -1.77 -4.77; Ni 4.04 2.27 2.37; Ni -4.04 2.27 2.37; Al 0.00 4.66 2.42; Al 0.00 3.18 -4.77; Al 0.00 -3.55 4.71; Ni 0.00 3.87 4.72; Al 2.03 -0.23 5.85; Al -2.03 -0.23 5.85; Ni -6.07 0.76 -1.25; Ni 6.07 0.76 -1.25; Ni 6.07 -1.03 1.12; Ni -6.07 -1.03 1.12; Ni -4.06 0.69 -4.76; Ni 4.06 0.69 -4.76; Ni 4.06 -1.07 4.72; Ni -4.06 -1.07 4.72; Al 4.05 1.43 4.69; Al -4.05 1.43 4.69; Ni -2.03 -0.94 -5.96; Ni 2.03 -0.94 -5.96; Ni 0.00 -4.27 -4.74; Al -2.02 1.53 -5.93; Al 2.03 1.53 -5.93; Al -4.05 -1.78 -4.78; Al 4.05 -1.78 -4.78; Ni -2.02 2.24 5.85; Ni 2.02 2.24 5.85; Ni -2.03 -2.72 5.87; Ni 2.03 -2.72 5.87; Ni 0.00 0.60 7.00; Ni 6.09 0.59 3.48; Ni -6.09 0.59 3.49; Al -6.07 -0.11 -3.60; Al 6.07 -0.11 -3.60; Al 0.00 -0.13 -7.11; Al -2.02 -3.43 -5.93; Al 2.02 -3.43 -5.93; Al 0.00 -1.87 7.04; Ni 0.00 2.35 -7.10; Ni 0.00 -2.61 -7.10; Al 0.00 3.08 7.04; Ni -4.05 0.60 7.01; Ni 4.05 0.60 7.01; Al -4.05 -0.14 -7.12; Al 4.05 -0.14 -7.12; Ni 0.00 -4.36 7.04; Al -4.05 -1.88 7.04; Al 4.05 -1.88 7.04; Al -6.08 -0.23 5.86; Al 6.08 -0.23 5.86; Ni -4.05 2.35 -7.11; Ni 4.05 2.35 -7.11; Ni 2.03 -1.02 8.22; Ni -2.03 -1.02 8.22; Ni -2.02 0.69 -8.26; Ni 2.02 0.69 -8.26; Ni -6.08 -0.95 -5.95; Ni 6.08 -0.95 -5.95; Al -2.02 1.45 8.19; Al 2.02 1.45 8.19; Al 0.00 4.83 -7.11; Al 2.02 -1.80 -8.28; Al -2.02 -1.80 -8.28; Al -2.02 3.16 -8.28; Al 2.02 3.16 -8.28; Al 2.03 -3.51 8.20; Al -2.03 -3.51 8.20; Al 0.00 -0.19 9.38; Ni 0.00 -0.99 -9.48; Al 0.00 1.50 -9.45; Ni 0.00 2.29 9.37; Ni 0.00 -2.67 9.37; Al 0.00 -3.46 -9.45; Al -4.05 -0.19 9.38; Al 4.05 -0.19 9.38; Ni -6.08 0.70 -8.26; Ni 6.08 0.70 -8.26; Ni 6.08 -1.02 8.22; Ni -6.08 -1.02 8.22; Ni 0.00 3.97 -9.48; Ni -4.05 -0.99 -9.48; Ni 4.05 -0.99 -9.48; Al -4.05 1.50 -9.46; Al 4.05 1.50 -9.46; Ni 4.05 2.29 9.37; Ni -4.05 2.29 9.37; Al 0.00 4.77 9.39; Al -2.02 -0.17 -10.53; Al 2.03 -0.17 -10.53; Ni 2.02 0.66 10.53; Ni -2.02 0.66 10.53; Al 2.03 -1.84 10.55; Al -2.03 -1.84 10.55; Ni -2.02 2.28 -10.58; Ni 2.03 2.28 -10.58; Ni -2.02 -2.68 -10.58; Ni 2.03 -2.68 -10.58; Al -2.02 3.12 10.55; Al 2.03 3.12 10.55; Ni 0.00 -1.01 11.76; Al 0.00 1.48 11.73; Ni 0.00 0.67 -11.84; Al 0.00 -1.81 -11.84; Al -6.07 -0.17 -10.53; Al 6.08 -0.17 -10.53; Ni -6.07 0.66 10.53; Ni 6.07 0.66 10.53; Al 0.00 -3.48 11.73; Al 0.00 3.15 -11.84; Ni 0.00 3.95 11.76; Ni 4.05 -1.01 11.76; Ni -4.05 -1.01 11.76; Al 4.05 1.48 11.73; Al -4.05 1.48 11.73; Ni -4.05 0.67 -11.84; Ni 4.05 0.67 -11.84; Ni 0.00 -4.29 -11.84; Al -4.05 -1.81 -11.84; Al 4.05 -1.81 -11.84; Al -2.02 -0.17 12.81; Al 2.03 -0.17 12.81; Ni -2.02 2.28 12.85; Ni 2.03 2.28 12.85; Ni -2.02 -2.68 12.85; Ni 2.03 -2.68 12.85; Al -6.07 -0.17 12.81; Al 6.08 -0.17 12.81"}, "notes_on_the_results": {"doubts": ["A form at the boundary that relaxed about 0.4 eV lower isn't counted, since in it the guest or a host's atom moved to the other element's site."]}, "run_times": ["relaxations with the learned potential PET-MAD, which propose the guest's sites, 3 runs (128 to 176 atoms): 47 to 191 s each on 16 vCPUs (AMD EPYC).", "r²SCAN relaxation, 11 runs (128 to 176 atoms): 86 to 403 s each on 8 vCPUs (AMD EPYC, Intel Xeon).", "r²SCAN single point, with a search for lower electronic states, in the DFT code, 8 runs (128 to 176 atoms): 30 to 71 s each on one H200.", "r²SCAN single point, with a search for lower electronic states, in the DFT code (128 atoms): 396 s on 16 vCPUs (AMD EPYC).", "PBEsol stresses of the perfect crystal, for its lattice, in the DFT code (2 atoms): 5 s on 16 vCPUs (AMD EPYC).", "PBEsol single point, with a search for lower electronic states, in the DFT code, 3 runs (128 to 176 atoms): 22 to 34 s each on one H200.", "PBEsol single point, with a search for lower electronic states, in the DFT code, 3 runs (128 to 176 atoms): 56 to 456 s each on 16 vCPUs (AMD EPYC).", "RPBE stresses of the perfect crystal, for its lattice, in the DFT code (2 atoms): 7 s on 16 vCPUs (AMD EPYC).", "RPBE single point, with a search for lower electronic states, in the DFT code, 2 runs (128 to 176 atoms): 24 to 29 s each on one H100.", "RPBE single point, with a search for lower electronic states, in the DFT code, 3 runs (128 to 176 atoms): 88 to 394 s each on 16 vCPUs (AMD EPYC).", "r²SCAN relaxation, 4 runs (176 atoms): 14 to 20 s each on one H200.", "r²SCAN single point, with a search for lower electronic states, in the DFT code (176 atoms): 86 s on one H100.", "RPBE single point, with a search for lower electronic states, in the DFT code (176 atoms): 35 s on one H200."]}